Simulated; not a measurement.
{"formula": "Co(SO4)2", "space_group": "P1", "property": "refractive index and optical absorption", "method": {"name": "r²SCAN+U by independent particles, moved to HSE06's gap, without excitons, local fields, phonons or spin–orbit coupling", "program": "dft", "known_error": "We have no test on magnets, and in our tests on 54 other crystals with direct gaps over 1.2 eV, it missed the refractive index measured below the gap by 3% on average."}, "notes": ["HSE06 can hold up moments and open a false gap in a compound that is really a metal, as many with one d electron or a mixed valence are.", "The onsets share the error of HSE06's gap. In our tests on 44 magnetic insulators of 3d metals, HSE06 missed the measured gap, mostly an edge of absorption, by 0.7 eV on average, and was usually too wide.", "Coordinates of k are in the reciprocal axes of the conventional cell.", "The remaining notes are on the crystal's structure and ground state.", "In our tests on oxides, the gap in r²SCAN with a U missed measured ones by 0.5 eV on average, and was about as often too wide as too narrow.", "r²SCAN+U can choose the wrong magnetic order, or give one to a crystal that really has none.", "With a U, an order of the d orbitals can distort a crystal far more than it really does."], "caution": "Some of these results are doubtful; see the notes after them.", "structure": {"cell": {"a": 8.086, "b": 8.327, "c": 8.793, "alpha": 93.5, "beta": 115.04, "gamma": 118.45}, "sites": [["Co", "1a", 0, 0, 0], ["Co", "1a", 0.0279, 0.5132, 0.5291], ["Co", "1a", 0.4261, 0.7069, 0.1353], ["S", "1a", 0.1956, 0.2997, 0.8107], ["S", "1a", 0.2231, 0.3987, 0.3166], ["S", "1a", 0.5078, 0.8801, 0.8409], ["S", "1a", 0.5097, 0.1258, 0.309], ["S", "1a", 0.9335, 0.8099, 0.3279], ["S", "1a", 0.9432, 0.6147, 0.8356], ["O", "1a", 0.0278, 0.6986, 0.3895], ["O", "1a", 0.0297, 0.9873, 0.471], ["O", "1a", 0.0351, 0.3179, 0.6613], ["O", "1a", 0.0668, 0.3862, 0.371], ["O", "1a", 0.0817, 0.2361, 0.145], ["O", "1a", 0.0843, 0.1084, 0.8245], ["O", "1a", 0.1657, 0.7066, 0.9912], ["O", "1a", 0.3091, 0.5835, 0.2763], ["O", "1a", 0.3108, 0.4478, 0.9809], ["O", "1a", 0.3215, 0.0837, 0.1422], ["O", "1a", 0.3511, 0.3248, 0.751], ["O", "1a", 0.3521, 0.689, 0.6982], ["O", "1a", 0.3955, 0.3888, 0.4488], ["O", "1a", 0.4247, 0.9992, 0.8299], ["O", "1a", 0.4628, 0.0982, 0.4552], ["O", "1a", 0.563, 0.8388, 0.0173], ["O", "1a", 0.5681, 0.9817, 0.299], ["O", "1a", 0.6959, 0.3197, 0.3541], ["O", "1a", 0.704, 0.7073, 0.2923], ["O", "1a", 0.7169, 0.9709, 0.8431], ["O", "1a", 0.7887, 0.4255, 0.8209], ["O", "1a", 0.8767, 0.7531, 0.8482], ["O", "1a", 0.9491, 0.8512, 0.1752], ["O", "1a", 0.9617, 0.6184, 0.6715]], "relaxed_in": "r²SCAN+U (U = 2.3 eV on Co)", "starting_structure": "a calculated one from the Alexandria database"}, "values": {"refractive_index_at_long_wavelengths": 2.1, "electronic_permittivity": 4.42, "refractive_index_at_589_nm": 2.03, "refractive_index_at_589_nm_by_polarisation": {"at 18° from c": 1.84, "at 40° from a": 1.96, "at 41° from b": 2.27}, "birefringence_at_long_wavelengths": 0.277, "birefringence_at_589_nm": 0.433, "abbe_number": null, "onset_of_direct_absorption_at_1_per_μm_eV": 1.42, "onset_above_band_gap_eV": 0.0, "onset_of_direct_absorption_at_10_per_μm_eV": 1.56, "direct_absorption_at_589_nm_per_μm": 9.4, "efficiency_of_an_ideal_solar_cell_0.5_μm_thick_by_direct_absorption_percent": 32.7}, "ground_state": {"method": "r²SCAN+U", "program": "dft", "energy_above_hull_meV_per_atom": 139, "magnetic_order": "ferrimagnetic", "kind_of_order_is_decided_in_this_method": false}, "notes_on_the_results": {"notes": ["Every transition is moved up by 1.02 eV, which makes the least direct gap 1.42 eV, as in HSE06. That is also its band gap, to within 0.02 eV.", "The transition across r²SCAN+U's least direct gap, at the zone-boundary point k = (0.5, −0.5, 0), is forbidden or nearly so: its Kane energy 2|p|²/m is under 0.01 eV. No transition at that point up to 3.0 eV higher has a mean Kane energy of 1 eV.", "Some polarisation reaches 1 per μm at 1.42 eV, and at 1.50 eV all of them do, a spread of 0.09 eV. The first polarisation lies at 30° from c and the last at 28° from b, 84° apart.", "Up to 8 eV, the mean ε₂, smoothed by 0.1 eV, has 5 peaks, of which the lowest in energy and the most prominent are 3.9 at 1.8 eV, 3.8 at 2.5 eV, 2.4 at 3.5 eV and 1.2 at 5.4 eV.", "Light of 589 nm lies above the direct gap, so the index there is the real part of a complex one, which we haven't tested and which can change fast with the wavelength. The mean index rises by 0.2579 from 656 to 486 nm, for an Abbe number of 4.0, which doesn't count, since the crystal absorbs at or near those wavelengths.", "Sunlight (AM1.5G) offers 32.4 mA/cm² above the band gap of 1.41 eV, of which a film 500 nm thick on a mirror, with no reflection at its front, absorbs 31.9. With only the radiative loss of a perfect absorber with that gap, a film's efficiency would be 32.7%. That is as uncertain as the absorption near the edge.", "The shift exceeds the gap that it corrects, so the strength of the absorption near the edge is uncertain. Where that absorption is strong, the index is uncertain too, even at long wavelengths. In a magnet one shift for all transitions is crude, and those within an ion's own shell, which colour many such crystals, are missing.", "The remaining notes are on the crystal's structure and ground state.", "The crystal's relaxation began in space group R3 with 33 atoms in the primitive cell, and didn't keep that symmetry."]}, "run_times": {"this_property": ["HSE06 single point with band energies (33 atoms, 3×3×3 k-mesh, bands at 8 k-points, spin-polarised): 95 s on 32 vCPUs (AMD EPYC).", "r²SCAN+U single point with independent-particle optics (33 atoms, 100 k-points, 231 bands, k·p interpolation between the k-points, spin-polarised): 5.3 min on 16 vCPUs (AMD EPYC).", "r²SCAN+U single point with independent-particle optics (33 atoms, 100 k-points, 1 k-point for the optics, 53 empty bands, spin-polarised): 8.4 min on 16 vCPUs (AMD EPYC).", "Together these used 4.5 vCPU-hours."]}}